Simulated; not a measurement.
{"formula": "PbPt(PO4)2", "space_group": "C2/m", "property": "relaxed structure and formation energy", "method": {"name": "r²SCAN", "program": "dft", "known_error": "On oxides and halides in our tests, it missed measured formation enthalpies by 0.07 eV per atom and volumes by 1% on average. Its competing phases and elements may have used any of our builds. Put on one zero, their energies agreed within 0.13 meV per atom in nine of ten, but about one magnetic run in fifty ended in another state."}, "notes": ["A learned potential took the relaxation's first steps, and DFT finished it. No distortion of lower symmetry was looked for, except any that an order of spins or orbitals brings, so the crystal may be unstable against one.", "The values with spin–orbit coupling rest on a further run, with no atom moved. All the others leave it out. In our tests on four compounds of Pb, formation energies lay 0.12 eV per atom below measured enthalpies on average without the coupling, and 0.03 below with it.", "The hull is built from a list of measured and predicted phases of these elements, in the same method. Most of those were relaxed by a learned potential and then loosely by DFT, which in a few left the potential's cell as it was.", "In our tests the cohesive energies of 22 transition metals missed by 0.4 eV per atom on average, and a compound carries its elements' errors in proportion.", "Without spin–orbit coupling, which lowers free atoms of Tl, Pb, Bi and Po, the cohesive energy is too high.", "A label such as O1 counts that element's sites, in the structure's order.", "The formation energy is relative to fcc Pb, fcc Pt, black P (measured enthalpies usually start from red P or else from white P, which lies higher) and O₂ molecules.", "Our list of phases has no other structure of this formula, so none was compared.", "In our tests on compounds of Rh, Ir, Pd, Pt or Au with oxygen or a halogen, the gap in r²SCAN was typically 30 to 50% narrower than HSE06's, which may itself be too wide."], "values": {"formation_energy_eV_per_atom": -1.797, "energy_above_hull_meV_per_atom": 0, "cohesive_energy_eV_per_atom": 4.96, "band_gap_eV": 1.94, "gap_is_direct": false, "least_direct_gap_eV": 2.2, "density_g_per_cm3": 6.34, "volume_Å3_per_atom": 12.92, "magnetic_order": "none", "formation_energy_with_spin_orbit_eV_per_atom": -1.776, "band_gap_with_spin_orbit_eV": 2.0, "least_direct_gap_with_spin_orbit_eV": 2.19, "dimensions_of_bonding": 3, "is_polar": false, "nearest_neighbours_Å": {"P–O": 1.51, "Pt–O": 1.98, "Pb–O": 2.61}, "neighbours": {"Pb": "10 O (2 at 2.61, 4 at 2.64 and 4 at 3.11 Å)", "Pt": "6 O (2 at 1.98 and 4 at 2.00 Å) [PtO₆ octahedron, angles 83 to 97°]", "P": "4 O (1 at 1.51, 1 at 1.52 and 2 at 1.57 Å)", "O1": "1 P at 1.52 Å and 1 Pt at 1.98 Å (P–O–Pt 134°)", "O2": "1 P at 1.51 Å and 3 Pb (1 at 2.61 and 2 at 3.11 Å)", "O3": "1 P at 1.57 Å, 1 Pt at 2.00 Å (P–O–Pt 129°) and 1 Pb at 2.64 Å"}, "shortest_distances_of_other_pairs_Å": {"Pb–Pt": 3.77}, "lowest_mixture_of_other_formulas": [{"formula": "Pb3P4O13", "space_group": "P-1", "share_of_atoms": 0.556, "formation_energy_eV_per_atom": -2.163, "structure_is_from": "the Materials Project"}, {"formula": "PtP2O7", "space_group": "P2_1/c", "share_of_atoms": 0.278, "formation_energy_eV_per_atom": -1.771, "structure_is_from": "the Materials Project"}, {"formula": "PtO2", "space_group": "Pnnm", "share_of_atoms": 0.167, "formation_energy_eV_per_atom": -0.625, "structure_is_from": "the Materials Project"}], "energy_above_that_mixture_meV_per_atom": 0}, "structure": {"cell": {"a": 7.927, "b": 5.197, "c": 7.542, "beta": 93.84}, "sites": [["Pb", "2a", 0, 0, 0], ["Pt", "2c", 0, 0, 0.5], ["P", "4i", 0.37, 0, 0.7076], ["O", "4i", 0.2486, 0, 0.5422], ["O", "4i", 0.305, 0, 0.8911], ["O", "8j", 0.0137, 0.2561, 0.3027]], "relaxed_in": "r²SCAN", "before_relaxation": {"source": "a calculated one from the Open Quantum Materials Database", "space_group": "C2/m", "cell": {"a": 7.899, "b": 5.216, "c": 7.516, "beta": 94.2}, "sites": [["Pb", "2a", 0, 0, 0], ["Pt", "2c", 0, 0, 0.5], ["P", "4i", 0.3722, 0, 0.7102], ["O", "4i", 0.2517, 0, 0.5406], ["O", "4i", 0.3075, 0, 0.8954], ["O", "8j", 0.0098, 0.256, 0.299]]}}, "notes_on_the_results": {"notes": ["Through its 10 O, Pb shares edges with 6 Pb, 2 Pt and 4 P, and corners with 2 P. Through its 6 O, Pt shares edges with 2 Pb, and corners with 6 P. Through its 4 O, P shares edges with 2 Pb, and corners with 1 Pb and 3 Pt.", "The relaxed crystal is itself among the listed phases, one from OQMD.", "No moments survive from a start with parallel spins.", "The band gap is indirect, from the zone-boundary point k = (1, 0, 0) to the zone-boundary point k = (0.5, 0.5, −0.5). The least direct gap lies at a point near k = (0.07, 0.5, 0.03). Here k is in the reciprocal axes of the conventional cell."]}, "run_times": {"relaxation_and_ground_state": ["The learned potential PET-MAD, first guess at the structure, which DFT may not use (12 atoms): 31 s on 4 vCPUs (AMD EPYC).", "r²SCAN single point, 2 runs (12 atoms): 11 s (48 k-points) and 20 s (64 k-points, spin-polarised) on 4 vCPUs (Intel Xeon).", "r²SCAN relaxation (12 atoms, 64 k-points, 9 steps): 25 s on 4 vCPUs (Intel Xeon).", "r²SCAN relaxation (12 atoms, 256 k-points, 2 steps): 6 s on 16 vCPUs (AMD EPYC).", "r²SCAN single point with band energies (12 atoms, 64 k-points, bands at 125 k-points): 5 s on 16 vCPUs (AMD EPYC).", "r²SCAN single point with band energies, 2 runs (12 atoms, 64 k-points): 10 s (bands at 15 k-points) and 18 s (bands at 58 k-points) on 4 vCPUs (Intel Xeon).", "r²SCAN+SOC single point with band energies (12 atoms, 48 k-points, bands at 13 k-points): 6 s on 16 vCPUs (AMD EPYC).", "Together these used 12 vCPU-minutes."]}}